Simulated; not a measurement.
{"formula": "C26H28Cl2CuN4O8", "space_group": "P-1", "property": "magnetic ordering temperature, exchange couplings and magnons", "method": {"name": "r²SCAN+rVV10 fit to collinear orders' energies, with a classical Monte Carlo", "program": "The DFT code and UppASD 6.0.2", "known_error": "Our tests had too few crystals with such spins to give its error."}, "notes": ["These values belong to the calculated collinear order, which may well not be the real one, and another order would have others.", "The couplings are from the energies of collinear orders, with the relaxed crystal held. 12 runs were made, in cells of up to 138 atoms. The k-meshes have 8 to 12 points.", "This fit gave KCuF₃ five times its measured temperature, so with spins on Cu its temperatures may be far too high.", "The model leaves out anisotropy, which can hold a collinear order against a small gain.", "The Curie–Weiss temperature is much rougher than an ordering temperature, and can have the wrong sign where couplings compete.", "A coupling's neighbours are the number of such pairs that an atom of its first site has, on average.", "With the same couplings, quantum spins S would have mean-field and Curie–Weiss temperatures (S + 1)/S times as large as these classical ones.", "The remaining notes are on the crystal's structure and ground state.", "r²SCAN binds monovalent Cu in oxides too weakly against divalent Cu and the metal, by about 0.1 eV for each Cu atom in our test against measurement. So it makes Cu₂O unstable against CuO and Cu, though the real one is stable. r²SCAN binds monovalent Cu in halides too weakly against divalent Cu and the metal, by 0.3 to 0.5 eV for each Cu atom in our tests against measurement. So it makes the real CuCl, CuBr and CuI unstable, and halides with less Cu too stable.", "Without a U, the gap in r²SCAN+rVV10 of a compound with moments on an open d shell can be several times too narrow.", "r²SCAN+rVV10 can choose the wrong magnetic order, or give one to a crystal that really has none."], "caution": "Some of these results are doubtful; see the notes after them.", "values": {"curie_temperature_K": null, "mean_field_temperature_K": null, "curie_weiss_temperature_K": -1.3, "model_keeps_the_order": false, "magnon_bandwidth_meV": null, "mean_spins_with_what_they_induce_μB": {"Cu": 1.0}, "chief_couplings": [{"pair": "Cu–Cu", "distance_Å": 6.97, "neighbours": 2, "J_meV": 0.0}, {"pair": "Cu–Cu", "distance_Å": 8.85, "neighbours": 2, "J_meV": -0.17}]}, "structure": {"cell": {"a": 6.968, "b": 8.849, "c": 11.016, "alpha": 106.29, "beta": 94.05, "gamma": 102.26}, "sites": [["N", "2i", 0.2726, 0.9258, 0.6808], ["N", "2i", 0.443, 0.1708, 0.7893], ["H", "2i", 0.0115, 0.7435, 0.6449], ["H", "2i", 0.1252, 0.3392, 0.808], ["H", "2i", 0.1994, 0.6931, 0.5539], ["H", "2i", 0.1336, 0.8539, 0.4131], ["H", "2i", 0.1462, 0.5525, 0.0441], ["H", "2i", 0.2, 0.6388, 0.2102], ["H", "2i", 0.2138, 0.0737, 0.3101], ["H", "2i", 0.2165, 0.7479, 0.8433], ["H", "2i", 0.3772, 0.9879, 0.8811], ["H", "2i", 0.4028, 0.692, 0.7544], ["H", "2i", 0.4064, 0.3453, 0.4304], ["H", "2i", 0.4697, 0.7224, 0.0166], ["H", "2i", 0.4644, 0.5845, 0.3377], ["H", "2i", 0.4962, 0.5874, 0.1049], ["Cu", "1a", 0, 0, 0], ["C", "2i", 0.1352, 0.5102, 0.727], ["C", "2i", 0.1251, 0.7966, 0.1091], ["C", "2i", 0.1709, 0.7539, 0.6491], ["C", "2i", 0.2206, 0.9747, 0.4664], ["C", "2i", 0.2232, 0.6629, 0.1199], ["C", "2i", 0.2428, 0.683, 0.7481], ["C", "2i", 0.2663, 0.0975, 0.4102], ["C", "2i", 0.2899, 0.0162, 0.5958], ["C", "2i", 0.3651, 0.0225, 0.795], ["C", "2i", 0.3775, 0.2542, 0.4797], ["C", "2i", 0.4001, 0.1727, 0.6651], ["C", "2i", 0.4408, 0.6935, 0.1044], ["C", "2i", 0.4482, 0.2952, 0.6084], ["O", "2i", -0.0201, 0.8172, 0.1672], ["O", "2i", 0.001, 0.5673, 0.3575], ["O", "2i", 0.1918, 0.8807, 0.0378], ["O", "2i", 0.2054, 0.4536, 0.8157], ["Cl", "2i", 0.2029, 0.2356, 0.1317]], "relaxed_in": "r²SCAN+rVV10", "starting_structure": "a measured one from the Crystallography Open Database"}, "ground_state": {"method": "r²SCAN+rVV10", "program": "dft", "energy_above_hull_meV_per_atom": 183, "magnetic_order": "ferromagnetic", "kind_of_order_is_decided_in_this_method": false}, "notes_on_the_results": {"notes": ["They are fitted to E = −Σ J e·e over pairs of unit vectors, so a positive J favours parallel spins. There are 3 couplings, out to 11.0 Å, which take in those of longer bonds. Of the couplings, 1 is too small to tell from none, and taken as none. The fit misses the energies by 0.00 meV per spin, where those energies span 0.35 meV per spin. One of the orders lies 0.35 meV per spin below the calculated order.", "All of one atom's couplings add up to: Cu −0.34 meV.", "Cooled in UppASD, the model ends in a spiral or canted state, 0.35 meV per spin below this order. In that state the Cu–Cu pairs at 8.85 Å that are parallel in this order have a mean cosine of −1.00.", "In a classical Monte Carlo (UppASD) the cooled state orders at 0.07 K, against 1.4 K in mean field. Since that state isn't the collinear order that was calculated, neither of its temperatures is given as a value. Its couplings of over a twentieth of the strongest join the spins only into chains. The Monte Carlo's figure then rests on what little holds the order together, and on the shape of the sample that was simulated, so it isn't given as a value. Whether and where the real crystal orders would also depend on quantum fluctuations and on the anisotropy, which is left out.", "The remaining notes are on the crystal's structure and ground state.", "Its volume ends 6% smaller than in the measured structure from which it began. The calculation leaves out thermal and zero-point expansion.", "The magnetic order is undecided, since the lowest states are too close to rank with confidence.", "The gap depends on the order: in r²SCAN+rVV10 and on the same k-points, another state, with opposed spins and no net moment, has a gap that is 0.08 eV wider."]}, "run_times": {"this_property": ["r²SCAN+rVV10 single point, 12 runs (138 atoms, spin-polarised): from 22 s to 80 s (both of those: 12 k-points) on 16 vCPUs, summing to 9.5 min.", "UppASD, classical Heisenberg Monte Carlo temperature scan with the model's ground state (1 spin and 2 couplings per cell, supercells of some thousands of spins): 30 s on 16 vCPUs (AMD EPYC).", "Together these used 2.7 vCPU-hours."]}}